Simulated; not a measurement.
{"material": "Pm-3m TiIr₃(110) on Im-3m Ta(110)", "family": "joints between two conductors", "design": {"substrate": "Ta", "film": "TiIr3", "fit": 1}, "method": "One abrupt interface between two stoichiometric slabs in vacuum, at 0 K, with the film strained to the substrate. Indices are on the axes of each space group's standard setting. Each crystal was relaxed beforehand in r²SCAN+rVV10 in VASP. The learned potential PET-MAD ranked its faces and endings, and with D3 chose the arrangement, and but for magnetic metals and some other magnets set the film's thinning and inner displacements and each slab's far face, which DFT holds as they are. r²SCAN+rVV10 in our DFT code (PAW, 480 eV, dipole correction) relaxed up to 6 Å on each side of the interface, and the same atoms of each slab alone, for up to three pairs of endings. The values are those of the pair with the highest work of separation less the cost of its two cuts, which is the potential's less what the bare slabs gain in DFT.", "check_against_measurements": {"summary": "The works were compared with published values for 30 pairs. The 6 pairs of solid elements, whose values rest on estimated surface energies, were 0.27 J/m² off (root mean square), but the 24 of a metal on a carbide, nitride or boride, mostly measured as liquid drops and then raised by 28% (the median by which the solid metals' calculated surface energies exceed their liquids' measured surface tensions), were 1.3 J/m² too high on average, and their differences hardly beat predicting none (1.15 against 1.26 J/m²). The work functions of 41 faces, nearly all of elements, were 0.31 eV off, and 0.11 eV too low on average. Works between other compounds, and the distance, are unchecked. About a fifth of the library was added after this comparison: most of its magnets, ordered alloys and semimetals, every crystal of over 24 atoms, and those with Pr, Nd or a noble gas.", "properties": {"work of separation": {"bar": "missed, with an error in a change of 1.18 J/m², against a bar of 0.45 and 1.44 for predicting no change", "least_change_taken_as_resolved": "1.45 J/m²"}, "contact potential": {"bar": "missed, with an error in a change of 0.41 eV, against a bar of 0.30 and 0.82 for predicting no change", "least_change_taken_as_resolved": "0.45 eV"}}}, "warnings": ["Nothing tests how far the two crystals would react in time, or whether this interface could be grown. Other faces, endings or oxygen contents can give very different values."], "substrate": {"formula": "Ta", "space_group": "Im-3m", "lattice_lengths_A": [3.294, 3.294, 3.294], "face": "(110)", "cells_in_the_ending": 1, "outer_planes_before_relaxing": "Ta, Ta at 2.3 Å", "bare_work_function_eV": 4.96}, "film": {"formula": "TiIr3", "space_group": "Pm-3m", "lattice_lengths_A": [3.841, 3.841, 3.841], "face": "(110)", "cells_in_the_ending": 1, "outer_planes_before_relaxing": "Ir₂, TiIr at 1.4 Å, Ir₂ at 2.7 Å", "on_the_relaxed_bare_face": "each element's outermost atom lies at a depth of 0.0 Å for Ir and 1.3 Å for Ti", "note": "The lattice lengths are the unstrained crystal's, and the bare levels the strained film's.", "bare_work_function_eV": 4.76}, "fit": "3 cells of TiIr₃(110) on 8 of Ta(110), with [1-11] along [001], in 61.4 Å² and 100 atoms; the film is strained by −1.0% and −1.0% in the plane and +0.7% along its normal", "values": {"work_of_separation_J_per_m2": 6.49, "shortest_distance_across_A": 2.56, "contact_potential_eV": -0.2}, "standard_errors": {}, "definitions": {"work_of_separation_J_per_m2": "The energy to part the interface into two relaxed slabs, with the film still strained.", "shortest_distance_across_A": "The shortest distance between an atom of the substrate and one of the film.", "contact_potential_eV": "The film's work function less the substrate's, on the bare faces that join."}, "search": ["the learned potential PET-MAD, with D3's dispersion, relaxed 32 placings of 2 pairs of endings, and has a work of separation of 6.77 J/m² for this one", "TiIr₃ ends, before relaxing and in one cell of its face, in Ir₂, TiIr at 1.4 Å, Ir₂ at 2.7 Å"], "other_endings": ["in the same DFT with TiIr₃ ending in TiIr, Ir₂ at 1.4 Å, TiIr at 2.7 Å, which ranks 1.54 J/m² behind: contact potential −0.62 eV and work of separation 4.94 J/m², with a bare work function of 4.34 eV for TiIr₃ and Ir–Ta nearest across (its joined cell's furthest atom, of Ti, moved 0.24 Å)"], "bonding": "shortest distance across 2.56 Å (Ir–Ta, the film's atom first); contacts within 1.17 times their covalent radii and 0.7 Å of both atoms' shortest: Ir–Ta 39.1 per nm² at 2.56–3.24 Å, Ti–Ta 3.3 per nm² at 3.33 Å", "structure": {"cell_A": [[3.804, 5.379, 0.0], [-7.607, 5.379, 0.0], [0.0, 0.0, 38.4]], "symbols": "Ta Ta Ta Ta Ta Ta Ta Ta Ta Ta Ta Ta Ta Ta Ta Ta Ta Ta Ta Ta Ta Ta Ta Ta Ta Ta Ta Ta Ta Ta Ta Ta Ta Ta Ta Ta Ta Ta Ta Ta Ti Ir Ir Ir Ti Ir Ir Ir Ti Ir Ir Ir Ti Ir Ir Ir Ti Ir Ir Ir Ti Ir Ir Ir Ti Ir Ir Ir Ti Ir Ir Ir Ti Ir Ir Ir Ti Ir Ir Ir Ti Ir Ir Ir Ti Ir Ir Ir Ti Ir Ir Ir Ti Ir Ir Ir Ti Ir Ir Ir", "substrate_atoms": 40, "positions_from_the_learned_potential_A": [[0.0, 8.07, 7.53], [-2.85, 4.03, 9.73], [-3.8, 2.69, 12.1], [-2.88, 4.0, 14.42], [0.05, 8.0, 16.85], [-4.75, 5.38, 7.53], [-3.8, 6.72, 9.73], [-4.75, 5.38, 12.1], [-3.85, 6.7, 14.41], [-4.79, 5.44, 16.85], [-3.8, 10.76, 7.53], [-6.66, 6.72, 9.73], [3.8, 5.38, 12.1], [-6.69, 6.66, 14.45], [-3.74, 10.61, 17.04], [-0.95, 2.69, 7.53], [0.0, 4.03, 9.73], [-0.95, 2.69, 12.1], [-0.03, 3.99, 14.44], [-1.0, 2.83, 17.05], [-1.9, 5.38, 7.53], [-0.95, 6.72, 9.73], [-1.9, 5.38, 12.1], [-0.9, 6.75, 14.41], [-1.95, 5.43, 16.57], [-2.85, 8.07, 7.53], [-1.9, 9.41, 9.73], [-2.85, 8.07, 12.1], [-5.67, 4.06, 14.42], [-2.8, 8.01, 16.57], [-5.7, 8.07, 7.53], [-4.75, 9.41, 9.73], [-5.71, 8.07, 12.1], [-4.72, 9.45, 14.44], [1.86, 2.71, 16.6], [0.95, 5.38, 7.53], [1.9, 6.72, 9.73], [0.95, 5.38, 12.1], [-1.86, 1.4, 14.45], [1.0, 5.35, 16.6], [0.16, 7.61, 30.81], [-2.37, 6.71, 30.87], [-3.0, 4.47, 29.66], [-1.74, 8.95, 29.65], [-2.38, 6.72, 28.24], [0.16, 7.61, 28.27], [-1.73, 8.96, 26.89], [-3.01, 4.47, 26.89], [0.16, 7.61, 25.53], [-2.38, 6.71, 25.53], [-3.01, 4.47, 24.16], [-1.74, 8.96, 24.16], [-2.38, 6.72, 22.75], [0.16, 7.62, 22.8], [-1.75, 8.96, 21.43], [-3.0, 4.47, 21.43], [0.13, 7.61, 20.13], [-2.37, 6.71, 20.03], [-2.98, 4.4, 18.72], [-1.75, 9.03, 18.71], [-4.91, 5.82, 30.81], [-3.64, 10.3, 30.87], [-4.27, 8.06, 29.66], [0.8, 1.78, 29.65], [-3.64, 10.3, 28.24], [-4.91, 5.82, 28.27], [0.8, 1.78, 26.89], [-4.28, 8.06, 26.89], [-4.91, 5.82, 25.53], [-3.64, 10.3, 25.53], [-4.28, 8.06, 24.16], [0.8, 1.78, 24.16], [-3.65, 10.3, 22.79], [-4.91, 5.81, 22.79], [0.8, 1.78, 21.44], [-4.27, 8.06, 21.44], [-4.88, 5.82, 20.13], [-3.68, 10.29, 20.03], [-4.26, 8.06, 18.71], [0.83, 1.74, 18.74], [1.43, 4.02, 30.81], [-1.1, 3.13, 30.87], [2.07, 6.27, 29.66], [-0.47, 5.37, 29.65], [-1.11, 3.13, 28.24], [1.43, 4.03, 28.27], [-0.47, 5.37, 26.89], [2.06, 6.26, 26.89], [1.43, 4.02, 25.53], [-1.11, 3.13, 25.53], [2.06, 6.27, 24.16], [-0.47, 5.37, 24.16], [-1.1, 3.12, 22.79], [1.43, 4.02, 22.79], [-0.47, 5.37, 21.44], [2.06, 6.27, 21.44], [1.43, 4.03, 20.08], [-1.06, 3.14, 20.03], [2.04, 6.31, 18.74], [-0.47, 5.36, 18.71]], "relaxed_positions_A": [[0.0, 8.07, 7.53], [-2.85, 4.03, 9.73], [-3.8, 2.69, 12.1], [-2.87, 4.01, 14.41], [0.03, 8.0, 16.83], [-4.75, 5.38, 7.53], [-3.8, 6.72, 9.73], [-4.75, 5.38, 12.1], [-3.83, 6.7, 14.38], [-4.78, 5.44, 16.83], [-3.8, 10.76, 7.53], [-6.66, 6.72, 9.73], [3.8, 5.38, 12.1], [-6.68, 6.68, 14.42], [-3.75, 10.57, 17.08], [-0.95, 2.69, 7.53], [0.0, 4.03, 9.73], [-0.95, 2.69, 12.1], [-0.01, 3.99, 14.39], [-1.0, 2.87, 17.08], [-1.9, 5.38, 7.53], [-0.95, 6.72, 9.73], [-1.9, 5.38, 12.1], [-0.92, 6.74, 14.38], [-1.94, 5.45, 16.58], [-2.85, 8.07, 7.53], [-1.9, 9.41, 9.73], [-2.85, 8.07, 12.1], [-5.69, 4.06, 14.41], [-2.81, 8.0, 16.58], [-5.7, 8.07, 7.53], [-4.75, 9.41, 9.73], [-5.71, 8.07, 12.1], [-4.75, 9.45, 14.39], [1.87, 2.71, 16.62], [0.95, 5.38, 7.53], [1.9, 6.72, 9.73], [0.95, 5.38, 12.1], [-1.88, 1.39, 14.42], [0.99, 5.35, 16.61], [0.16, 7.61, 30.82], [-2.37, 6.72, 30.89], [-3.0, 4.48, 29.67], [-1.74, 8.96, 29.67], [-2.37, 6.72, 28.25], [0.16, 7.61, 28.28], [-1.73, 8.96, 26.9], [-3.01, 4.47, 26.9], [0.16, 7.61, 25.54], [-2.38, 6.72, 25.54], [-3.01, 4.48, 24.17], [-1.74, 8.96, 24.17], [-2.37, 6.72, 22.78], [0.16, 7.62, 22.8], [-1.75, 8.96, 21.42], [-3.0, 4.48, 21.42], [0.13, 7.62, 20.14], [-2.37, 6.72, 19.98], [-2.97, 4.35, 18.69], [-1.78, 9.08, 18.69], [-4.91, 5.82, 30.82], [-3.64, 10.3, 30.89], [-4.26, 8.06, 29.67], [0.8, 1.78, 29.67], [-3.64, 10.3, 28.25], [-4.91, 5.82, 28.28], [0.8, 1.79, 26.9], [-4.28, 8.06, 26.9], [-4.91, 5.82, 25.54], [-3.64, 10.3, 25.54], [-4.28, 8.06, 24.17], [0.8, 1.79, 24.17], [-3.65, 10.3, 22.82], [-4.91, 5.81, 22.8], [0.8, 1.78, 21.45], [-4.27, 8.06, 21.44], [-4.88, 5.82, 20.14], [-3.69, 10.3, 20.02], [-4.28, 8.09, 18.72], [0.82, 1.74, 18.74], [1.43, 4.03, 30.82], [-1.1, 3.13, 30.89], [2.07, 6.27, 29.67], [-0.47, 5.37, 29.67], [-1.11, 3.13, 28.25], [1.43, 4.03, 28.28], [-0.46, 5.37, 26.9], [2.06, 6.27, 26.9], [1.43, 4.03, 25.54], [-1.11, 3.13, 25.54], [2.06, 6.27, 24.17], [-0.47, 5.37, 24.17], [-1.1, 3.13, 22.82], [1.43, 4.03, 22.8], [-0.48, 5.38, 21.45], [2.06, 6.28, 21.45], [1.43, 4.03, 20.12], [-1.05, 3.13, 20.02], [2.04, 6.32, 18.74], [-0.47, 5.35, 18.72]], "largest_force_eV_per_A": 0.034}, "run_times": ["structure search with the learned potential PET-MAD and D3 (100 atoms): 114 s on 16 vCPUs (AMD EPYC).", "r²SCAN+rVV10 relaxation of a slab in our DFT code, 5 runs (40 to 100 atoms): 94 to 447 s each on 16 vCPUs (Intel Xeon).", "r²SCAN+rVV10 single point of a slab in our DFT code, 5 runs (40 to 100 atoms): 51 to 517 s each on 16 vCPUs (AMD EPYC, Intel Xeon)."]}